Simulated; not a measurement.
{"formula": "CaLaAgF6", "space_group": "P3", "property": "electronic permittivity and Born charges", "method": {"name": "HSE06 perturbation theory, with the ions held, on the structure from r²SCAN", "program": "dft", "known_error": "In our tests of HSE06 on 19 crystals without moments, the electronic permittivity was typically 2% from the measured one, and at worst 35% too low."}, "notes": ["The indices and the reflectance, at normal incidence, hold well below the gap and above the vibrations, and the polarisability is by Clausius and Mossotti's relation. A single permittivity is a mean over directions, and the single index and the reflectance follow from the mean electronic permittivity. The principal indices are listed lowest first, and the birefringence is their spread.", "Tensors have x along a and y in the plane of a and b, and a Born tensor is that of the atom at its site's listed position, with a row for each direction of the field. An element's sites are numbered in the structure's order.", "The structure's stability wasn't tested in HSE06.", "The remaining notes are on the crystal's structure and ground state.", "r²SCAN puts Cu's and Ag's filled d levels too high, so such a compound's gap is typically 1 to 2 eV too narrow, and can close."], "structure": {"cell": {"a": 6.218, "c": 3.694}, "sites": [["Ag", "1a", 0, 0, 0], ["Ca", "1b", "1/3", "2/3", 0.398], ["La", "1c", "2/3", "1/3", 0.8902], ["F", "3d", 0.0885, 0.6808, 0.8964], ["F", "3d", 0.3902, 0.0828, 0.3924]], "relaxed_in": "r²SCAN", "starting_structure": "a calculated one, made by putting other elements into a structure from the Materials Project or the Crystallography Open Database and relaxing it with the learned potential PET-OMat"}, "values": {"electronic_permittivity": 2.55, "refractive_index": 1.6, "principal_refractive_indices": [1.597, 1.597, 1.602], "birefringence": 0.006, "reflectance_below_the_gap": 0.053, "electronic_polarisability_Å3_per_formula_unit": 10.1, "electronic_permittivity_tensor": [[2.55, 0, 0], [0, 2.55, 0], [0, 0, 2.57]], "born_charges_e": [{"site": "Ag", "mean": 1.31, "tensor": [[1.45, 0.03, 0], [-0.03, 1.45, 0], [0, 0, 1.03]]}, {"site": "Ca", "mean": 2.47, "tensor": [[2.45, 0.02, 0], [-0.02, 2.45, 0], [0, 0, 2.5]]}, {"site": "La", "mean": 3.95, "tensor": [[3.83, -0.02, 0], [0.02, 3.83, 0], [0, 0, 4.18]]}, {"site": "F1", "mean": -1.26, "tensor": [[-1.37, -0.17, 0.03], [-0.16, -1.38, -0.05], [0.04, -0.07, -1.02]]}, {"site": "F2", "mean": -1.32, "tensor": [[-1.1, -0.21, -0.08], [-0.2, -1.29, -0.03], [-0.08, -0.02, -1.55]]}]}, "ground_state": {"method": "r²SCAN", "program": "dft", "energy_above_hull_meV_per_atom": 15, "magnetic_order": "none"}, "run_times": {"this_property": ["HSE06 single point (9 atoms, 24 k-points): 20 s on 16 vCPUs (Intel Xeon).", "HSE06 DFPT permittivity and Born charges with their ground state (9 atoms, 24 k-points, further k-points of its own for the field's response): 28 s on 16 vCPUs (AMD EPYC).", "Together these used 13 vCPU-minutes."]}}